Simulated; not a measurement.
{"material": "Pnma SrZrO₃(001), distorted by relaxation, on Im-3m Nb(110)", "what": "A dielectric film's permittivity, and the inverse capacitance of its ideal interface, calculated in r²SCAN+rVV10", "check_against_measurements": "The interface capacitance from this method failed its check against measurements, so it is only an ideal, abrupt interface's and shouldn't be taken for a real device's. On six measured capacitors it did worse than guessing, being about 60 m²/F too low for two of amorphous Al₂O₃, for which sapphire stood in, and from 7 too low to 9 too high for the others. The permittivities were far better than guessing, but also missed the bars that were set beforehand: the static one through a few crystals with soft modes, and the electronic one narrowly.", "cell": {"method": "Both lattices are from r²SCAN+rVV10 in VASP, and the electrode is strained to fit the film. This is the pair's smallest fit, whose faces needn't be those that would grow. The learned potential PET-MAD, with D3's dispersion, relaxed 30 placings and chose the endings and how the two lie. r²SCAN+rVV10 in our DFT code then relaxed the stack to 0.01 eV/Å, within any symmetry that it nearly had, and with the electrode's last 3 Å held where that potential left it. The DFT runs have no spin. It wasn't searched for unstable modes, and nothing tests whether the two would react.", "film": {"bulk_lattice_lengths_A": [5.826, 8.203, 5.782], "atoms": 90, "thickness_between_outer_atoms_A": 25.5, "plane_at_the_interface_before_relaxing": "2 O"}, "electrode": {"bulk_lattice_lengths_A": [3.294, 3.294, 3.294], "atoms": 30, "thickness_between_outer_atoms_A": 9.1, "plane_at_the_interface_before_relaxing": "6 Nb", "strain_in_the_plane": "+2.1% and +1.7%"}, "shortest_distance_across": "2.22 Å, from the electrode's Nb to the film's O"}, "warnings": ["Some of these results are doubtful; see the notes after them."], "definitions": "The permittivity is along the film's normal. For a film of thickness t, 1/C per area is t/(ε ε₀) plus this one interface's inverse capacitance, and a capacitor's other interface adds its own. t counts from where the film would begin if all its atoms had the density of its middle, and each Å by which that plane is moved into the film adds 11.29/ε m²/F. A negative value only means that the film acts thinner than t. The added oxide thickness is the same quantity in Å of SiO₂. The electrode's imperfect screening is included. A small part of that, the Fermi level's rise within its bands, was worked out from its levels outside the program. Here t counts from 1.15 Å above the electrode's highest atom. Our DFT code's own output counts t from the input's dielectric_boundary, midway between the two sides, and lacks that small part, so it prints another value.", "with_relaxed_ions": {"method": "r²SCAN+rVV10, on 5×3 k-points with 0.15 eV of Gaussian smearing. A charged sheet over the film draws in 3×10¹² holes per cm², and the values come from a straight line through the potential's change in the film. The ions relax in its field, at 0 K, with the film free along its normal and in shear but clamped in its plane. Constant forces cancel those that the first relaxation left. Electrons were tried first, with frozen ions, and gave no value.", "program": "Our DFT code (PAW, 500 eV)", "known_error": "The permittivity was a median of 4% from measurements at room temperature, on 39 crystals, but four of the five measured above 30 came out 18 to 110% too high. The inverse capacitance failed its check, and in trials on about 40 stacks a thicker film, a tighter relaxation or an electrode's finer k-mesh moved it by up to 0.8 m²/F, but for one that then fell into another structure.", "warnings": ["Some of these results are doubtful; see the notes after them."], "errors_from_the_lines_bend_and_any_leak_alone": {"permittivity": 0.2, "inverse_capacitance_m2_per_F": 0.03}, "static_permittivity": 30.5, "inverse_interface_capacitance_m2_per_F": -0.3, "added_oxide_thickness_A": -0.1, "notes_on_the_results": {"warnings": ["So high a permittivity rests on a soft mode, and is very sensitive to the lattice and the temperature."]}}, "with_frozen_ions": {"method": "r²SCAN+rVV10, on 5×3 k-points with 0.15 eV of Gaussian smearing. A charged sheet over the film draws in 3×10¹² holes per cm², and the values come from a straight line through the potential's change in the film. The ions are frozen. Electrons were tried first, with frozen ions, and gave no value.", "program": "Our DFT code (PAW, 500 eV)", "known_error": "The permittivity was 5% too high on average, against 36 measured crystals. This inverse capacitance wasn't compared with measurements. A k-mesh twice as fine moved it by up to 0.3 m²/F on ten electrodes. VASP repeated it within 0.5 on five of the six stacks that had a value in both codes.", "warnings": ["Some of these results are doubtful; see the notes after them."], "errors_from_the_lines_bend_and_any_leak_alone": {"permittivity": 0.04, "inverse_capacitance_m2_per_F": 0.3}, "electronic_permittivity": 4.31, "inverse_interface_capacitance_m2_per_F": -4.4, "added_oxide_thickness_A": -1.5, "notes_on_the_results": {"warnings": ["The gate stack's results may be far off because 0.1% of the carriers leaked into the film. Try fewer carriers or a smaller smearing width. If the film atoms closest to the channel are conducting, move dielectric_boundary past them."]}}, "bulk_crystal": {"method": "The dielectric response of the film's bulk crystal in r²SCAN+rVV10, along the film's normal, at 0 K and in a fixed cell", "program": "our DFT code", "known_error": "Against measurements, the electronic value was 5% too high on average (41 crystals). The static one was a median of 5% off (43), but up to 60% too high where a mode is soft, and over three times too high in rutile.", "pressure_at_this_lattice_GPa": -0.5, "static_permittivity": 31.2, "electronic_permittivity": 4.29}, "structure": {"about": "As relaxed above. The first 90 atoms are the film's.", "cell_in_the_plane_A": [[5.826, 0.0], [0.0, 8.203]], "symbols": "O O O Sr Zr Zr Sr O O O O O O Sr Zr Zr Sr O O O O O O Sr Zr Zr Sr O O O O O O Sr Zr Zr Sr O O O O O O Sr Zr Zr Sr O O O O O O Sr Zr Zr Sr O O O O O O Sr Zr Zr Sr O O O O O O Sr Zr Zr Sr O O O O O O Sr Zr Zr Sr O O O Nb Nb Nb Nb Nb Nb Nb Nb Nb Nb Nb Nb Nb Nb Nb Nb Nb Nb Nb Nb Nb Nb Nb Nb Nb Nb Nb Nb Nb Nb", "positions_A": "3.95 -0.06 41.85; 1.86 3.94 41.81; 0.20 6.13 41.07; 2.98 2.00 40.88; 5.58 8.12 40.81; 0.22 4.07 40.80; 2.82 6.14 41.02; 5.62 2.03 40.73; 4.09 4.38 39.73; 4.68 7.91 39.08; 1.11 4.07 39.04; 1.72 8.18 39.75; 3.13 2.04 38.31; 5.84 6.05 37.94; 2.86 8.19 38.02; 2.96 4.07 38.00; -0.06 1.99 37.99; 2.71 6.13 37.72; 4.63 3.96 36.78; 4.19 0.14 36.38; 1.73 3.77 36.28; 1.32 0.34 36.67; 0.20 6.13 35.47; 2.99 2.00 35.10; -0.03 -0.04 35.08; 0.05 4.08 35.07; 2.85 6.15 35.09; 5.71 2.03 34.70; 4.20 4.43 33.84; 4.36 7.75 33.65; 1.27 4.34 33.40; 1.44 7.93 33.60; 2.89 2.03 32.61; 5.76 6.13 32.22; 2.98 -0.03 32.17; 2.97 4.08 32.18; 0.21 2.03 32.15; 2.98 6.13 31.73; 4.63 3.77 30.95; 4.58 0.34 30.88; 1.71 3.74 30.53; 1.65 0.31 30.58; 0.15 6.13 29.72; 3.12 2.02 29.33; 0.04 -0.02 29.28; 0.05 4.08 29.29; 2.78 6.12 29.24; 5.77 2.03 28.84; 4.21 4.40 28.05; 4.22 7.84 28.03; 1.30 4.41 27.64; 1.31 7.86 27.65; 2.85 2.03 26.84; 5.69 6.13 26.44; 2.96 -0.02 26.40; 2.96 4.08 26.40; 0.22 2.03 26.36; 3.06 6.13 25.96; 4.62 3.75 25.15; 4.61 0.31 25.15; 1.71 3.75 24.75; 1.70 0.32 24.76; 0.13 6.13 23.95; 3.13 2.03 23.54; 0.05 -0.02 23.51; 0.05 4.08 23.51; 2.80 6.14 23.45; 5.77 2.03 23.07; 4.22 4.39 22.25; 4.26 7.88 22.21; 1.30 4.40 21.87; 1.35 7.82 21.93; 2.89 2.03 21.03; 5.72 6.14 20.66; 2.93 8.19 20.62; 2.95 4.08 20.62; 0.13 2.04 20.56; 3.06 6.13 20.23; 4.54 3.73 19.29; 4.45 0.29 19.16; 1.62 3.79 18.98; 1.52 0.37 19.14; 0.08 6.14 18.22; 3.04 2.04 17.94; 0.08 8.16 17.65; 0.05 4.11 17.63; 2.92 6.12 17.77; 5.81 2.03 17.06; 4.08 4.10 16.43; 1.81 8.17 16.39; 3.42 7.51 6.00; 2.44 0.67 8.17; 3.42 7.51 10.44; 2.47 0.69 12.72; 3.44 7.69 14.93; 4.39 2.04 6.00; 3.42 3.41 8.17; 4.38 2.04 10.48; 3.40 3.37 12.72; 4.49 2.16 15.11; 5.36 4.78 6.00; 4.39 6.14 8.17; 5.36 4.77 10.43; 4.38 6.14 12.66; 5.41 4.86 14.81; 0.51 7.51 6.00; 5.36 0.67 8.17; 0.50 7.51 10.43; 5.37 0.69 12.72; 0.48 7.38 14.81; 1.48 2.04 6.00; 0.50 3.41 8.17; 1.48 2.04 10.48; 0.51 3.37 12.72; 1.40 1.89 15.11; 2.45 4.78 6.00; 1.47 6.14 8.17; 2.44 4.77 10.44; 1.49 6.12 12.66; 2.45 4.55 14.95"}, "notes_on_the_results": {"warnings": ["In the film's middle, bonds have changed by 0.04 Å rms and the spacing by +0.2%. So it is no longer quite the named crystal."]}, "run_times": ["structure search with the learned potential PET-MAD and D3 (120 atoms): 281 s on 16 vCPUs (AMD EPYC).", "r²SCAN+rVV10 relaxation of the stack in our DFT code (120 atoms): 803 s on 16 vCPUs (AMD EPYC).", "r²SCAN+rVV10 gating of the stack with frozen ions in our DFT code, 2 runs (120 atoms): 772 to 822 s each on 16 vCPUs (AMD EPYC).", "r²SCAN+rVV10 gating of the stack with relaxed ions in our DFT code (120 atoms): 3,952 s on 32 vCPUs (AMD EPYC).", "r²SCAN+rVV10 dielectric response of the bulk crystal in our DFT code (20 atoms): 129 s on 16 vCPUs (AMD EPYC)."]}